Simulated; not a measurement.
{"material": "KTa₀.₇₅Nb₀.₂₅O₃/SrSnO₃ on SrHfO₃(001)", "family": "junctions of perovskite oxides", "design": {"substrate": "SrHfO3", "face": "001", "first": "KTa0.75Nb0.25O3", "second": "SrSnO3"}, "junction": "KTa₀.₇₅Nb₀.₂₅O₃/SrSnO₃ on SrHfO₃(001)", "structure": "perovskite", "substrate": "SrHfO₃", "face": "(001)", "method": {"program": "dft", "version": "0.2.0 for most permittivities and relaxations of superlattices", "settings": "PAW at 520 eV. Each layer is relaxed in r²SCAN as a strained bulk crystal. Its band edges are those of a dielectric-dependent hybrid, which is PBE0 with its share of exact exchange set once to the inverse of the layer's electronic permittivity in r²SCAN. r²SCAN adds the shifts from a finer k-mesh and from spin–orbit coupling. The potentials at the atoms of an r²SCAN superlattice line up the two layers, whose middles are held while the interfaces relax, and the barriers are the mean of its two interfaces'."}, "check_against_measurements": {"summary": "The barrier for holes was compared with five measured junctions (Schafranek et al., 2011; Treske et al., 2015; Baniecki et al., 2017; Kim et al., 2019; Hoffmann et al., 2026), which are too few for a verdict. Two of the five are photoemission values that their authors think 0.3 and 0.4 eV too small, and two more junctions were left out since laboratories disagree. Its mean error was 0.58 eV in a value, more than the measured values' mean size of 0.34 eV, and 0.43 eV in a change between two junctions, which beats predicting no change (0.73 eV) only through one of the five. Two barriers calculated as 1.1 eV were measured as 0.16 and 0.30 eV, and one calculated as −0.54 eV as 0.15 eV. HSE06, which hadn't been chosen beforehand, did better on the same five, with 0.37 eV in a value and 0.16 eV in a change. The barrier for electrons did worse than predicting no change, with a mean error of 1.2 eV on six junctions, whose values were derived from valence offsets and gaps, or from tunnelling fits that their authors call underestimates (Kim et al., 2017 and 2019; Cho et al., 2021). Alloys and the gaps are unchecked.", "properties": {"barrier for holes": {"bar": "missed, with too few cases, an error in a change of 0.43 eV, against a bar of 0.35 and 0.73 for predicting no change, and an error in a value of 0.58 eV, against a bar of 0.17", "least_change_taken_as_resolved": "0.75 eV"}}, "failed": {"barrier for electrons": "an error in a change of 0.83 eV, against a bar of 0.13 and 0.27 for predicting no change"}}, "warnings": "An alloy is one small ordered cell, the interfaces are undoped, and the atoms don't vibrate. Whether a layer could be grown, or would relax its strain, separate or take another structure, is untested. Each bulk layer keeps a centre of inversion, so a ferroelectric is calculated unpolarised. The superlattice's free planes can polarise. In five junctions with a titanate, barring their moves in the plane changed the r²SCAN line-up by up to 0.05 eV. Relaxed in the DFT code's r²SCAN, eleven alloys' lattice constants lay from 0.1% below to 0.8% above the interpolated ones, so an alloy's strains can be out by that much. Two B cations in equal amounts are in rock-salt order, whose gap may be far from a random alloy's. The layers share an AO plane at one interface and a BO₂ plane at the other, and the barriers are the mean of the two. Those planes leave no charge even where the cations' valences differ, so any electron gas is left out.", "definitions": "The barrier for electrons is the second layer's conduction edge less the first's, and that for holes is the first's valence edge less the second's. Of the four methods, the last is the result, and the only one that the check against measurements speaks of. The substrate only sets the lattice in the plane. Strain is positive under tension, against a lattice that in an alloy is interpolated linearly between calculated ones.", "barriers_from_the_first_layer_into_the_second_eV": {"r²SCAN": {"electrons": 0.196, "holes": 0.168}, "HSE06": {"electrons": 0.06, "holes": 0.295}, "dielectric-dependent hybrid": {"electrons": 0.18, "holes": 0.638}, "that hybrid with spin–orbit coupling": {"electrons": 0.23, "holes": 0.636}}, "calculated_alignment": "straddling (type I)", "layers": [{"material": "KTa₀.₇₅Nb₀.₂₅O₃", "is_an_ordered_model_of_an_alloy": true, "strains_along_the_cell_vectors_in_the_plane_percent": [2.39, 2.39], "principal_strains_in_the_plane_percent": [2.39, 2.39], "strain_along_the_growth_percent": -0.81, "mean_bonds_A": {"Ta–O": 2.021, "Nb–O": 2.025}, "mean_B_O_B_angles_degrees": {"in the plane": 180.0, "across the plane": 180.0}, "electronic_permittivity_r2scan": 5.2, "share_of_exact_exchange": 0.192, "orbitals_of_the_edges_r2scan": {"valence": {"O 2p": 1.0}, "conduction": {"O 2p": 0.005, "Ta 5d": 0.429, "Nb 4d": 0.564}}, "gap_eV": {"r²SCAN": 2.133, "HSE06": 3.041, "dielectric-dependent hybrid": 3.292, "that hybrid with spin–orbit coupling": 3.248}, "structure_before_relaxing_A": {"symbols": ["O", "O", "O", "O", "O", "O", "O", "O", "O", "O", "O", "O", "Ta", "Ta", "Ta", "Nb", "K", "K", "K", "K"], "cell": [[5.78, 0.0, 0.0], [0.0, 5.78, 0.0], [0.0, 0.0, 7.870599]], "positions": [[1.3005, 1.5895, -0.196771], [4.1905, 1.3005, 0.196771], [1.5895, 4.4795, -0.196771], [4.4795, 4.1905, 0.196771], [0.288991, 0.0, 1.96765], [2.601009, 2.89, 1.96765], [1.3005, 1.5895, 4.13207], [4.1905, 1.3005, 3.738529], [1.5895, 4.4795, 4.13207], [4.4795, 4.1905, 3.738529], [-0.288991, 0.0, 5.902949], [3.178991, 2.89, 5.902949], [0.0, 0.0, 0.0], [2.89, 2.89, 0.0], [0.0, 0.0, 3.9353], [2.89, 2.89, 3.9353], [2.89, 0.0, 1.96765], [0.0, 2.89, 1.96765], [2.89, 0.0, 5.902949], [0.0, 2.89, 5.902949]]}, "structure_after_relaxing_A": {"symbols": ["O", "O", "O", "O", "O", "O", "O", "O", "O", "O", "O", "O", "Ta", "Ta", "Ta", "Nb", "K", "K", "K", "K"], "cell": [[5.78, 0.0, 0.0], [0.0, 5.78, 0.0], [2e-06, 1.2e-05, 7.917953]], "positions": [[1.445743, 1.445751, 7.917944], [4.334262, 1.445742, 3.7e-05], [1.44574, 4.334269, 7.917916], [4.334259, 4.334261, 9e-06], [4.9e-05, 4.7e-05, 1.97758], [2.889961, 2.89001, 1.980407], [1.441626, 1.441636, 3.958984], [4.338379, 1.441641, 3.958932], [1.441623, 4.338371, 3.959021], [4.338377, 4.338376, 3.958969], [5.779954, -3.5e-05, 5.940373], [2.890041, 2.890002, 5.937546], [-0.0, 0.0, -0.0], [2.89, 2.89, -0.0], [1e-06, 6e-06, 3.958977], [2.890001, 2.890006, 3.958977], [2.890007, -0.0, 1.983272], [1.1e-05, 2.89009, 1.983267], [2.889995, 1.2e-05, 5.934681], [-9e-06, 2.889922, 5.934686]]}}, {"material": "SrSnO₃", "is_an_ordered_model_of_an_alloy": false, "strains_along_the_cell_vectors_in_the_plane_percent": [1.0, 1.0], "principal_strains_in_the_plane_percent": [1.0, 1.0], "strain_along_the_growth_percent": -0.81, "mean_bonds_A": {"Sn–O": 2.068}, "mean_B_O_B_angles_degrees": {"in the plane": 159.2, "across the plane": 156.6}, "electronic_permittivity_r2scan": 4.02, "share_of_exact_exchange": 0.249, "orbitals_of_the_edges_r2scan": {"valence": {"O 2p": 0.992, "Sr 4p": 0.006}, "conduction": {"O 2s": 0.23, "O 2p": 0.219, "Sn 5s": 0.453, "Sr 4s": 0.007, "Sr 5s": 0.091}}, "gap_eV": {"r²SCAN": 2.497, "HSE06": 3.397, "dielectric-dependent hybrid": 4.109, "that hybrid with spin–orbit coupling": 4.114}, "structure_before_relaxing_A": {"symbols": ["O", "O", "O", "O", "O", "O", "O", "O", "O", "O", "O", "O", "Sn", "Sn", "Sn", "Sn", "Sr", "Sr", "Sr", "Sr"], "cell": [[5.78, 0.0, 0.0], [0.0, 5.78, 0.0], [0.0, 0.0, 8.046013]], "positions": [[1.3005, 1.5895, -0.201139], [4.1905, 1.3005, 0.201139], [1.5895, 4.4795, -0.201139], [4.4795, 4.1905, 0.201139], [0.289016, 0.0, 2.011503], [2.600984, 2.89, 2.011503], [1.3005, 1.5895, 4.224146], [4.1905, 1.3005, 3.821868], [1.5895, 4.4795, 4.224146], [4.4795, 4.1905, 3.821868], [-0.289016, 0.0, 6.03451], [3.179016, 2.89, 6.03451], [0.0, 0.0, 0.0], [2.89, 2.89, 0.0], [0.0, 0.0, 4.023007], [2.89, 2.89, 4.023007], [2.89, 0.0, 2.011503], [0.0, 2.89, 2.011503], [2.89, 0.0, 6.03451], [0.0, 2.89, 6.03451]]}, "structure_after_relaxing_A": {"symbols": ["O", "O", "O", "O", "O", "O", "O", "O", "O", "O", "O", "O", "Sn", "Sn", "Sn", "Sn", "Sr", "Sr", "Sr", "Sr"], "cell": [[5.78, 0.0, 0.0], [0.0, 5.78, 0.0], [0.0, 0.0, 8.028624]], "positions": [[1.278408, 1.6095, 7.735147], [4.168408, 1.2805, 0.293478], [1.611592, 4.4995, 7.735147], [4.501592, 4.1705, 0.293478], [0.406745, 0.084083, 2.007156], [2.483255, 2.974083, 2.007156], [1.278408, 1.6095, 4.30779], [4.168408, 1.2805, 3.720835], [1.611592, 4.4995, 4.30779], [4.501592, 4.1705, 3.720835], [5.373255, -0.084083, 6.021468], [3.296745, 2.805917, 6.021468], [0.0, -0.0, 0.0], [2.89, 2.89, 0.0], [0.0, -0.0, 4.014312], [2.89, 2.89, 4.014312], [2.921744, -0.149497, 2.007156], [-0.031744, 2.740503, 2.007156], [2.858256, 0.149497, 6.021468], [0.031744, 3.039497, 6.021468]]}}], "superlattice": {"thicknesses_A": {"KTa₀.₇₅Nb₀.₂₅O₃": 21.8, "SrSnO₃": 26.1}, "atoms_held": [1, 3, 6, 8, 11, 14, 17, 20, 23, 26, 29, 31, 34, 36, 39, 42, 45, 48, 51, 53, 56, 59, 63, 66, 70, 73, 76, 79, 82, 85, 89, 92, 95, 98, 102, 105, 108, 111, 115, 118], "structure_before_relaxing_A": {"symbols": ["O", "O", "O", "O", "O", "O", "O", "O", "O", "O", "O", "O", "O", "O", "O", "O", "O", "O", "O", "O", "O", "O", "O", "O", "O", "O", "O", "O", "O", "O", "O", "O", "O", "Ta", "Ta", "Ta", "Ta", "Ta", "Ta", "Ta", "Ta", "Nb", "Nb", "Nb", "K", "K", "K", "K", "K", "K", "K", "K", "K", "K", "K", "O", "O", "O", "O", "O", "O", "O", "O", "O", "O", "O", "O", "O", "O", "O", "O", "O", "O", "O", "O", "O", "O", "O", "O", "O", "O", "O", "O", "O", "O", "O", "O", "O", "O", "O", "O", "O", "O", "O", "Sn", "Sn", "Sn", "Sn", "Sn", "Sn", "Sn", "Sn", "Sn", "Sn", "Sn", "Sn", "Sn", "Sr", "Sr", "Sr", "Sr", "Sr", "Sr", "Sr", "Sr", "Sr", "Sr", "Sr", "Sr", "Sr"], "cell": [[5.78, 0.0, 0.0], [0.0, 5.78, 0.0], [6e-06, 3.3e-05, 47.867399]], "positions": [[1.445746, 1.445772, 47.86739], [1.445743, 1.445751, 7.917944], [1.445745, 1.445763, 15.835897], [4.334264, 1.445754, 7.91799], [4.334266, 1.445766, 15.835943], [1.445743, 4.33429, 47.867362], [1.44574, 4.334269, 7.917916], [1.445742, 4.334281, 15.835869], [4.334261, 4.334273, 7.917962], [4.334263, 4.334285, 15.835915], [4.9e-05, 4.7e-05, 1.97758], [5.1e-05, 5.9e-05, 9.895533], [5.3e-05, 7.1e-05, 17.813486], [2.889961, 2.89001, 1.980407], [2.889963, 2.890022, 9.89836], [2.889965, 2.890034, 17.816313], [1.441626, 1.441636, 3.958984], [1.441628, 1.441648, 11.876937], [1.44163, 1.44166, 19.79489], [4.338379, 1.441641, 3.958932], [4.338381, 1.441653, 11.876885], [4.338383, 1.441665, 19.794838], [1.441623, 4.338371, 3.959021], [1.441625, 4.338383, 11.876974], [1.441627, 4.338395, 19.794927], [4.338377, 4.338376, 3.958969], [4.338379, 4.338388, 11.876922], [4.338381, 4.3384, 19.794875], [5.779954, 5.779965, 5.940373], [5.779956, 5.779977, 13.858326], [2.890041, 2.890002, 5.937546], [2.890043, 2.890014, 13.855499], [2.890045, 2.890026, 21.773452], [-0.0, 0.0, -0.0], [2e-06, 1.2e-05, 7.917953], [4e-06, 2.4e-05, 15.835906], [2.890002, 2.890012, 7.917953], [2.890004, 2.890024, 15.835906], [1e-06, 6e-06, 3.958977], [3e-06, 1.8e-05, 11.87693], [5e-06, 3e-05, 19.794883], [2.890001, 2.890006, 3.958977], [2.890003, 2.890018, 11.87693], [2.890005, 2.89003, 19.794883], [2.890007, 5.78, 1.983272], [2.890009, 1.2e-05, 9.901225], [2.890011, 2.4e-05, 17.819178], [1.1e-05, 2.89009, 1.983267], [1.3e-05, 2.890102, 9.90122], [1.5e-05, 2.890114, 17.819173], [2.889995, 1.2e-05, 5.934681], [2.889997, 2.4e-05, 13.852634], [5.779991, 2.889922, 5.934686], [5.779993, 2.889934, 13.852639], [5.779995, 2.889946, 21.770592], [1.278414, 1.609533, 23.48805], [1.278414, 1.609533, 31.516674], [1.278414, 1.609533, 39.545298], [4.168414, 1.280533, 24.075005], [4.168414, 1.280533, 32.103629], [4.168414, 1.280533, 40.132253], [4.168408, 1.2805, 0.293478], [1.611598, 4.499533, 23.48805], [1.611598, 4.499533, 31.516674], [1.611598, 4.499533, 39.545298], [4.501598, 4.170533, 24.075005], [4.501598, 4.170533, 32.103629], [4.501598, 4.170533, 40.132253], [4.501592, 4.1705, 0.293478], [0.406751, 0.084116, 25.788683], [0.406751, 0.084116, 33.817307], [0.406751, 0.084116, 41.845931], [2.483261, 2.974116, 25.788683], [2.483261, 2.974116, 33.817307], [2.483261, 2.974116, 41.845931], [1.278414, 1.609533, 28.089317], [1.278414, 1.609533, 36.117941], [1.278414, 1.609533, 44.146565], [4.168414, 1.280533, 27.502362], [4.168414, 1.280533, 35.530986], [4.168414, 1.280533, 43.55961], [1.611598, 4.499533, 28.089317], [1.611598, 4.499533, 36.117941], [1.611598, 4.499533, 44.146565], [4.501598, 4.170533, 27.502362], [4.501598, 4.170533, 35.530986], [4.501598, 4.170533, 43.55961], [5.373261, 5.69595, 21.774371], [5.373261, 5.69595, 29.802995], [5.37326, 5.69595, 37.831619], [5.373261, 5.69595, 45.860243], [3.29675, 2.80595, 29.802995], [3.29675, 2.80595, 37.831619], [3.29675, 2.80595, 45.860243], [6e-06, 3.3e-05, 23.781527], [6e-06, 3.3e-05, 31.810151], [6e-06, 3.3e-05, 39.838775], [2.890006, 2.890033, 23.781527], [2.890006, 2.890033, 31.810151], [2.890005, 2.890033, 39.838775], [2.89, 2.89, -0.0], [6e-06, 3.3e-05, 27.795839], [6e-06, 3.3e-05, 35.824463], [6e-06, 3.3e-05, 43.853087], [2.890006, 2.890033, 27.795839], [2.890006, 2.890033, 35.824463], [2.890006, 2.890033, 43.853087], [2.92175, 5.630536, 25.788683], [2.92175, 5.630536, 33.817307], [2.92175, 5.630536, 41.845931], [5.748262, 2.740536, 25.788683], [5.748262, 2.740536, 33.817307], [5.748262, 2.740536, 41.845931], [2.858262, 0.14953, 21.774371], [2.858262, 0.14953, 29.802995], [2.858262, 0.14953, 37.831619], [2.858262, 0.14953, 45.860243], [0.03175, 3.03953, 29.802995], [0.03175, 3.03953, 37.831619], [0.03175, 3.03953, 45.860243]]}, "structure_after_relaxing_A": {"symbols": ["O", "O", "O", "O", "O", "O", "O", "O", "O", "O", "O", "O", "O", "O", "O", "O", "O", "O", "O", "O", "O", "O", "O", "O", "O", "O", "O", "O", "O", "O", "O", "O", "O", "Ta", "Ta", "Ta", "Ta", "Ta", "Ta", "Ta", "Ta", "Nb", "Nb", "Nb", "K", "K", "K", "K", "K", "K", "K", "K", "K", "K", "K", "O", "O", "O", "O", "O", "O", "O", "O", "O", "O", "O", "O", "O", "O", "O", "O", "O", "O", "O", "O", "O", "O", "O", "O", "O", "O", "O", "O", "O", "O", "O", "O", "O", "O", "O", "O", "O", "O", "O", "Sn", "Sn", "Sn", "Sn", "Sn", "Sn", "Sn", "Sn", "Sn", "Sn", "Sn", "Sn", "Sn", "Sr", "Sr", "Sr", "Sr", "Sr", "Sr", "Sr", "Sr", "Sr", "Sr", "Sr", "Sr", "Sr"], "cell": [[5.78, 0.0, 0.0], [0.0, 5.78, 0.0], [6e-06, 3.3e-05, 47.867399]], "positions": [[1.408008, 1.416828, 47.65822], [1.445743, 1.445751, 7.917944], [1.422912, 1.419416, 15.82581], [4.334264, 1.445754, 7.91799], [4.313832, 1.469208, 15.845288], [1.416483, 4.381287, 47.650501], [1.44574, 4.334269, 7.917916], [1.423154, 4.357603, 15.825811], [4.334261, 4.334273, 7.917962], [4.314245, 4.309764, 15.846058], [0.049981, -0.000659, 1.969218], [5.1e-05, 5.9e-05, 9.895533], [-0.003957, -0.002758, 17.816102], [2.796379, 2.893583, 2.027121], [2.889963, 2.890022, 9.89836], [2.812043, 2.886854, 17.802674], [1.411807, 1.41403, 3.990035], [1.441628, 1.441648, 11.876937], [1.442554, 1.387995, 19.878935], [4.315016, 1.467615, 3.945485], [4.338381, 1.441653, 11.876885], [4.30249, 1.449315, 19.728138], [1.411599, 4.369353, 3.992114], [1.441625, 4.338383, 11.876974], [1.441887, 4.38432, 19.872403], [4.314557, 4.316903, 3.947189], [4.338379, 4.338388, 11.876922], [4.29864, 4.331839, 19.729372], [5.743924, 5.782016, 5.946217], [5.779956, 5.779977, 13.858326], [2.882925, 2.890706, 5.94362], [2.890043, 2.890014, 13.855499], [3.025668, 2.867467, 21.710647], [-0.032864, 0.016455, 0.009671], [2e-06, 1.2e-05, 7.917953], [0.150042, -0.001651, 15.831004], [2.890002, 2.890012, 7.917953], [3.036089, 2.889673, 15.836398], [0.166469, 0.000984, 3.975798], [3e-06, 1.8e-05, 11.87693], [0.140633, -9.6e-05, 19.795806], [3.063081, 2.890974, 3.950335], [2.890003, 2.890018, 11.87693], [3.068287, 2.895425, 19.785471], [2.926838, 5.784877, 1.99173], [2.890009, 1.2e-05, 9.901225], [2.962543, 0.00238, 17.786594], [0.053298, 2.897694, 1.988379], [1.3e-05, 2.890102, 9.90122], [0.093938, 2.889204, 17.808433], [2.933928, 1.3e-05, 5.952513], [2.889997, 2.4e-05, 13.852634], [5.827251, 2.890361, 5.953765], [5.779993, 2.889934, 13.852639], [5.835821, 2.908128, 21.81174], [1.414246, 1.47831, 23.587229], [1.278414, 1.609533, 31.516674], [1.274246, 1.610763, 39.553571], [4.230729, 1.308983, 23.965702], [4.168414, 1.280533, 32.103629], [4.164113, 1.274377, 40.136391], [4.376146, 1.421863, 0.023295], [1.630735, 4.48565, 23.565745], [1.611598, 4.499533, 31.516674], [1.614532, 4.50055, 39.551279], [4.440545, 4.232203, 24.013753], [4.501598, 4.170533, 32.103629], [4.503997, 4.164354, 40.1361], [4.369487, 4.373086, 0.01248], [0.362998, 0.060966, 25.792282], [0.406751, 0.084116, 33.817307], [0.388127, 0.072739, 41.842807], [2.519256, 2.95389, 25.793136], [2.483261, 2.974116, 33.817307], [2.500242, 2.968776, 41.845708], [1.272234, 1.61581, 28.074696], [1.278414, 1.609533, 36.117941], [1.239691, 1.632981, 44.108206], [4.160792, 1.272341, 27.504768], [4.168414, 1.280533, 35.530986], [4.140865, 1.241782, 43.618757], [1.619581, 4.50624, 28.079954], [1.611598, 4.499533, 36.117941], [1.640069, 4.522563, 44.117644], [4.517366, 4.153398, 27.510341], [4.501598, 4.170533, 35.530986], [4.524017, 4.135549, 43.628564], [5.539765, 5.763208, 21.707605], [5.374936, 5.696508, 29.804618], [5.37326, 5.69595, 37.831619], [5.520639, 5.753075, 45.875389], [3.294546, 2.80387, 29.805605], [3.29675, 2.80595, 37.831619], [3.187498, 2.827865, 45.861318], [0.036678, -0.025166, 23.775304], [6e-06, 3.3e-05, 31.810151], [-0.003367, -0.00285, 39.835291], [2.886722, 2.876788, 23.787541], [2.890006, 2.890033, 31.810151], [2.891715, 2.887511, 39.836246], [2.890165, 2.906345, 0.007286], [-0.005523, -0.000877, 27.796058], [6e-06, 3.3e-05, 35.824463], [0.011638, -0.014179, 43.848027], [2.896089, 2.893201, 27.797691], [2.890006, 2.890033, 35.824463], [2.871447, 2.875111, 43.85315], [2.906739, 5.664488, 25.751711], [2.92175, 5.630536, 33.817307], [2.916408, 5.623745, 41.853127], [5.758608, 2.754609, 25.761542], [5.748262, 2.740536, 33.817307], [5.749529, 2.734176, 41.85589], [2.947344, 0.052302, 21.84976], [2.85669, 0.151507, 29.794939], [2.858262, 0.14953, 37.831619], [2.894276, 0.073855, 45.895466], [0.032873, 3.039544, 29.79359], [0.03175, 3.03953, 37.831619], [-0.015122, 2.956548, 45.898222]]}}, "run_times": ["r²SCAN relaxation of a strained layer in the DFT code, 4 runs (20 atoms): 23 to 29 s each on 16 vCPUs (AMD EPYC).", "r²SCAN bands and permittivity of a strained layer in the DFT code (20 atoms): 569 s on 16 vCPUs (Intel Xeon).", "r²SCAN, HSE06, dielectric-dependent hybrid and spin–orbit levels of a strained layer in the DFT code, 2 runs (20 atoms): 98 to 153 s each on 16 vCPUs (AMD EPYC).", "r²SCAN bands and permittivity of a strained layer in the DFT code (20 atoms): 57 s on 16 vCPUs (AMD EPYC).", "r²SCAN relaxation of the superlattice (120 atoms): 176 s on 16 vCPUs (AMD EPYC)."]}